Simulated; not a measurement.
{"material": "amorphous Al₇₃La₂₇ oxynitride with 17% N", "nominal_atomic_percent": {"Al": 30.64, "La": 11.33, "N": 9.86, "O": 48.16}, "how_its_cells_were_made": "The learned potential PET-MAD-S 1.6 cooled 6 melts of about 100 atoms (starting temperature 3500 to 3900 K) at 77 to 87 K/ps, with its pressure corrected to DFT's, to 45% of their starting temperature, and then to 300 K in a few ps. VASP, in r²SCAN+rVV10 without spin, then relaxed each glass's atoms and volume at 0 K. Springs kept the hot anions from pairing. So fast a quench leaves more disorder than a real glass has, and the composition may really crystallise or unmix.", "cell": "Number 4 of 6. One cell's values scatter about the glass's.", "atoms_in_the_cell": {"Al": 30, "La": 11, "N": 9, "O": 48}, "structure": {"method": "A learned potential's quench, last relaxed in r²SCAN+rVV10 by our DFT code.", "cubic_cell_side_angstrom": 10.77, "positions_angstrom": {"Al": [[5.53, 4.46, 10.22], [3.31, 1.06, 3.57], [9.46, 3.99, 5.19], [8.34, 0.96, 5.88], [6.55, 4.4, 4.96], [0.7, 5.97, 6.89], [7.35, 9.54, 10.59], [6.41, 6.7, 9.41], [4.41, 3.54, 7.74], [1.75, 8.89, 7.92], [4.04, 9.93, 5.94], [4.83, 8.06, 1.17], [8.67, 3.31, 2.42], [1.87, 7.18, 1.61], [10.64, 8.63, 10.5], [2.13, 9.03, 3.77], [1.84, 4.03, 5.12], [4.39, 9.16, 9.66], [3.33, 3.67, 2.12], [1.47, 1.97, 0.25], [3.17, 0.74, 8.16], [7.87, 6.15, 6.42], [0.64, 2.66, 3.14], [6.18, 10.72, 7.85], [5.3, 1.97, 5.81], [7.25, 2.96, 7.76], [2.19, 10.24, 0.97], [0.45, 4.24, 0.85], [1.39, 3.33, 8.39], [5.88, 3.02, 2.9]], "La": [[2.68, 6.01, 9.68], [10.45, 7.2, 4.28], [9.64, 10.33, 2.47], [9.34, 4.99, 9.53], [9.19, 8.63, 7.85], [5.25, 1.26, 0.27], [7.4, 6.07, 2.24], [0.73, 0.85, 6.1], [3.94, 6.35, 4.35], [9.85, 0.99, 9.45], [6.85, 8.8, 4.5]], "N": [[0.41, 3.19, 10.06], [1.13, 8.72, 1.0], [8.27, 4.48, 3.85], [1.63, 3.14, 1.7], [6.79, 1.41, 6.87], [2.57, 10.21, 6.96], [5.97, 8.21, 10.35], [4.72, 0.04, 8.98], [1.87, 7.26, 3.4]], "O": [[9.47, 0.13, 7.08], [2.92, 1.0, 0.21], [5.67, 9.57, 6.57], [9.85, 5.52, 6.2], [7.64, 4.29, 6.57], [0.5, 9.6, 4.27], [8.54, 2.83, 8.9], [0.28, 4.04, 4.22], [5.58, 4.72, 3.27], [2.06, 5.63, 5.86], [1.82, 1.82, 4.17], [0.76, 5.14, 8.39], [9.49, 4.44, 1.26], [3.05, 3.88, 8.73], [4.97, 5.74, 9.1], [2.67, 10.43, 2.74], [3.91, 9.48, 0.6], [4.32, 2.16, 2.57], [3.0, 4.26, 3.77], [6.48, 6.24, 5.26], [0.44, 9.52, 9.0], [5.07, 3.9, 6.14], [4.01, 1.92, 7.14], [6.98, 5.43, 10.61], [3.65, 8.77, 4.72], [4.4, 3.94, 0.68], [0.71, 7.72, 7.02], [6.82, 10.63, 1.05], [5.68, 7.72, 2.66], [1.12, 5.83, 0.73], [9.88, 7.24, 9.73], [9.45, 2.31, 5.65], [8.54, 7.75, 5.84], [8.21, 10.65, 4.48], [1.32, 3.17, 6.58], [6.36, 2.56, 4.49], [9.83, 2.01, 2.71], [3.09, 8.21, 8.89], [9.12, 9.55, 0.12], [1.55, 1.46, 8.52], [5.81, 3.25, 8.91], [4.38, 0.65, 4.9], [7.62, 6.62, 8.13], [3.56, 6.83, 1.05], [0.51, 0.55, 0.72], [7.1, 2.85, 1.68], [8.7, 7.99, 2.96], [7.51, 10.18, 8.92]]}}, "density": {"method": "The volume that VASP's r²SCAN+rVV10 gave after the learned potential's quench.", "known_error": "It was 4% from the measured density (root mean square) in 45 oxide glasses and dense films.", "g_per_cm3": 4.3}, "thermal_conductivity": {"method": "Calculated by the harmonic theory of Allen and Feldman, in r²SCAN+rVV10 without spin, by our plane-wave PAW DFT code. That relaxed the cell's atoms again at its volume, to 0.003 eV/Å, and found its force constants by perturbation theory, at 500 eV and Γ. They were interpolated to 4×4×4 wavevectors, with the long-ranged forces of the Born charges. A mode's diffusivity sums its couplings to the others by the heat flux, and we gave that sum's delta function a Gaussian's standard deviation of 1.3 meV, which is four spacings of the lower half of the modes. The modes have Bose–Einstein statistics, and the structure is frozen at every temperature. Anharmonicity, the long free paths of sound waves, any electrons' heat and a film's interfaces are left out.", "known_error": "It usually reads low, and it failed its check on films. For about 55 bulk oxide glasses at room temperature, it gave a median 0.8 of the measured value, and 0.65 to 1.1 for eight in ten. About a quarter of those were measured as diffusivities, which we multiplied by our own heat capacities. For 19 oxide and nitride films the median was 0.8 too, but that range was 0.5 to 1.6, and it predicted the changes between one laboratory's films no better than assuming none. In–Zn and In–Ga–Zn oxides read 0.45 to 0.75, and no oxide of Hf or Zr could be checked. Other temperatures are nearly unchecked, and the cold values can be much lower still, as Si₃N₄'s was at 100 K.", "at_300_k_w_per_m_k": 0.974, "along_x_y_and_z_at_300_k_w_per_m_k": [0.98, 0.958, 0.985], "by_temperature_w_per_m_k": {"100 K": 0.409, "150 K": 0.619, "200 K": 0.777, "250 K": 0.891, "300 K": 0.974, "400 K": 1.08, "500 K": 1.14, "600 K": 1.18}}, "dielectric_response": {"method": "Perturbation theory in r²SCAN+rVV10 by our DFT code, on a shifted 2×2×2 mesh, with the ions' part from the harmonic modes at Γ. One soft mode can dominate that part in a cell.", "known_error": "These weren't themselves checked against measurements. In 356 oxide cells both constants were a median 2% above those of a method in VASP, whose static constant erred by about 25% against measured oxides. That one was 1.6 to 1.8 times too high for five of nine films with much La or Zr, and only 0.4 to 0.6 of the four highest measured constants, those of Nb₂O₅, SrTa₂O₆, LaLuO₃ and a bismuth borate.", "electronic_dielectric_constant": 3.52, "static_dielectric_constant": 13.9, "mean_born_charges_e": {"Al": 2.67, "La": 3.99, "N": -2.39, "O": -2.13}}, "run_times": ["r²SCAN+rVV10 relaxation, perturbation theory with a field and Allen–Feldman sums in our DFT code (98 atoms): 469 s on 16 vCPUs (AMD EPYC)."]}